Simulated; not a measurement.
{"formula": "ZrFe3Co3Ga6", "space_group": "P-1", "property": "Bader charges", "method": {"name": "r²SCAN, with Bader's analysis of the density", "program": "our DFT code", "known_error": "In our tests on over 100 crystals, our DFT code's and VASP's mean charges of an element differed by 0.01 e in the median, and by about 0.3 e at most, in perchlorates, where our DFT code's match a calculation with all the electrons."}, "notes": ["Sites are numbered by element in the order of the structure's list, and are given only where an element's atoms differ by 0.05 e or more.", "A Bader charge is not an oxidation state: in a salt it's usually smaller, and in an alloy it also counts how the atoms share the space.", "Our own script averages the atoms' charges, and gives any maximum of the density on a bond between two like atoms of a non-metal or metalloid to those atoms.", "Electrons between the atoms, as in an electride, count as an atom's unless the density has a maximum there.", "The remaining notes are on the crystal's structure and ground state.", "r²SCAN puts the magnetic metals Cr, Fe and Co too low in energy beside many of their compounds, so one that has been made can seem unstable, most of all where that element is among its competing phases.", "r²SCAN can give a metal moments that are too large, or that the real one lacks, and can choose the wrong order."], "caution": "The crystal's structure or ground state is in some doubt; see the notes after the results.", "values": {"mean_charges_e": {"Zr": 1.55, "Fe": -0.01, "Co": -0.29, "Ga": -0.11}, "charges_of_unlike_sites_e": {"Ga1": -0.12, "Ga2": -0.2, "Ga3": 0.0}, "mean_basin_volumes_Å3": {"Zr": 14.4, "Fe": 12.1, "Co": 12.7, "Ga": 14.7}}, "structure": {"cell": {"a": 4.976, "b": 6.463, "c": 6.462, "alpha": 80.62, "beta": 67.33, "gamma": 67.47}, "sites": [["Zr", "1a", 0, 0, 0], ["Fe", "1c", 0, 0.5, 0], ["Fe", "1e", 0.5, 0.5, 0], ["Fe", "1f", 0.5, 0, 0.5], ["Co", "1b", 0, 0, 0.5], ["Co", "2i", 0.4977, 0.2426, 0.7591], ["Ga", "2i", 0.0013, 0.6612, 0.3432], ["Ga", "2i", 0.3207, 0.1787, 0.1797], ["Ga", "2i", 0.3421, 0.6581, 0.6569]], "relaxed_in": "r²SCAN", "starting_structure": "a calculated one from the Materials Project"}, "ground_state": {"method": "r²SCAN", "program": "our DFT code", "energy_above_hull_meV_per_atom": 36, "magnetic_order": "antiferromagnetic", "kind_of_order_is_decided_in_this_method": false}, "notes_on_the_results": {"notes": ["The remaining notes are on the crystal's structure and ground state.", "The magnetic order is undecided, since the lowest states are too close to rank with confidence."]}, "run_times": {"this_property": ["Our DFT code, r²SCAN single point with Bader charges (26 atoms, 270 k-points, spin-polarised): 3.5 min on 16 vCPUs (AMD EPYC)."]}}